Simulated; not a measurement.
{"formula": "Ba2Sr2In3", "space_group": "R-3m", "property": "plasma frequency and Fermi velocity", "method": {"name": "r²SCAN", "program": "The DFT code and BoltzTraP2 26.3.1", "known_error": "In our tests on 28 metals, its plasma frequencies missed the measured ones by 13% in the median and were mostly too high, most of all in the magnets Fe and FeSn, at 1.7 and 2.6 times the measured."}, "notes": ["BoltzTraP2 interpolated the bands from 598 irreducible k-points. The sums over the Fermi surface are at 300 K, without spin–orbit coupling. The plasma frequency is Drude's, unscreened. All electrons are taken to have one mean free path λ, which isn't calculated. Correlations that make electrons heavier are left out.", "These are the figures of the magnetic order that is given, and can change much with that order."], "caution": "The crystal's structure or ground state is in some doubt; see the notes after the results.", "structure": {"cell": {"a": 5.802, "c": 29.411}, "sites": [["Ba", "6c", 0, 0, 0.1244], ["Sr", "6c", 0, 0, 0.373], ["In", "3a", 0, 0, 0], ["In", "6c", 0, 0, 0.2549]], "relaxed_in": "r²SCAN", "starting_structure": "a calculated one from the Alexandria database"}, "values": {"plasma_frequency_eV": 1.63, "rms_fermi_velocity_1e5_m_per_s": 2.94, "resistivity_times_mean_free_path_1e-16_ohm_m2": 60.1, "lowest_plasma_frequency_eV": 1.54, "highest_plasma_frequency_eV": 1.67, "resistivity_times_mean_free_path_along_best_axis_1e-16_ohm_m2": 55.9, "resistivity_times_mean_free_path_along_worst_axis_1e-16_ohm_m2": 71.0, "spin_polarisation_of_current_percent": -98}, "ground_state": {"method": "r²SCAN", "program": "dft", "energy_above_hull_meV_per_atom": 49, "magnetic_order": "ferrimagnetic"}, "notes_on_the_results": {"notes": ["The plasma frequency is 1.67 eV in the ab plane and 1.54 along c, with a root mean square of 1.63.", "The resistivity times λ is 55.9 × 10⁻¹⁶ Ω m² in the ab plane and 71.0 along c, with a harmonic mean of 60.1.", "The mean plasma frequency is 0.16 eV for the majority spin and 1.62 eV for the minority spin, which add in squares. In these sums the two spins have 0.02 and 0.46 states per eV and atom, with root-mean-square velocities of 1.56 and 2.97 × 10⁵ m/s. With one relaxation time, the current's spin polarisation is 98%, in favour of the minority spin.", "The remaining notes are on the crystal's structure and ground state.", "Only some starts reach its moments, and DFT often gives such a metal moments that the real one lacks, so this one's may not be real."]}, "run_times": {"this_property": ["r²SCAN single point with band energies, 7 runs (7 atoms, 392 k-points, spin-polarised): from 18 s (bands at 98 k-points) to 46 s (bands at 320 k-points) on 16 vCPUs (AMD EPYC), summing to 3.5 min.", "BoltzTraP2, band interpolation and Boltzmann transport, 4 runs (7 atoms, 9 bands): from 3 s (35 irreducible k-points) to 4 s (598 irreducible k-points) on 4 vCPUs (Intel Xeon), summing to 13 s.", "Together these used 56 vCPU-minutes."]}}